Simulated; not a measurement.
{"formula": "PuAm6O12", "space_group": "R-3", "property": "magnetic ground state among collinear orders", "method": {"name": "r²SCAN", "program": "dft", "known_error": "On compounds of Ce, Yb and the actinides in our tests, it told rightly whether a magnet has a net moment or is an antiferromagnet in 29 of 41, and gave moments to 30 of 43 that have no magnetic order."}, "notes": ["The moments are spins alone, and a site's is that within a sphere whose radius is about 0.4 of its atom's shortest bond.", "A label such as O1 counts that element's sites, in the structure's order.", "The values with spin–orbit coupling rest on a further run, with no atom moved and the spins started along c. All the others leave it out. A small change in an actinide's spin doesn't show that the coupling matters little.", "The polarisation is averaged over about 0.1 eV.", "Nearly all the compounds of Am from which the hull is built are copies of like elements' compounds, so a missing competing phase is likelier than usual.", "A partly filled 5f shell has several states in r²SCAN, and a calculation can end in one that is up to 0.1 eV per atom above the lowest, with another gap and another ranking of the magnetic orders. In our tests against measurement, r²SCAN bound trivalent americium too weakly, by about 0.8 eV for each Am atom, and tetravalent by 0.4. So it can make americium divalent where it really isn't.", "The moments on plutonium and americium are the spins alone, without the orbital moment, which opposes the spin and is usually as large or larger. The real moments on plutonium and americium, and their order, may be quite different, or they may vanish.", "r²SCAN can give a metal moments that are too large, or that the real one lacks, and can choose the wrong order."], "caution": "Some of these results are doubtful; see the notes after them.", "values": {"magnetic_order": "ferromagnetic", "kind_of_order_is_decided_in_this_method": true, "net_moment_μB_per_formula_unit": 38.0, "magnetisation_T": 1.55, "site_moments_μB": {"Pu": 3.21, "Am": 5.2, "O1": -0.11, "O2": -0.08}, "spin_polarisation_at_fermi_level_percent": 100, "whole_band_gap_of_the_insulating_spin_eV": 3.8, "with_spin_orbit": {"sizes_of_spin_moments_μB": {"Pu": 3.06, "Am": 5.0}, "net_spin_moment_μB_per_formula_unit": 36.85}, "without_it_on_the_same_k_points": {"sizes_of_spin_moments_μB": {"Pu": 3.21, "Am": 5.2}, "net_spin_moment_μB_per_formula_unit": 38.0}, "list_of_orders": [{"order": "parallel spins", "energy_meV_per_magnetic_atom": 0}, {"order": "spins opposed in none of the Am–Pu pairs at 3.70 Å, 1/4 of the Am–Am pairs at 3.72 Å and half of the Am–Pu pairs at 4.11 Å", "energy_meV_per_magnetic_atom": 21}, {"order": "Am opposed to Pu (spins opposed in all of the Am–Pu pairs at 3.70 Å, none of the Am–Am pairs at 3.72 Å and all of the Am–Pu pairs at 4.11 Å)", "energy_meV_per_magnetic_atom": 27}]}, "structure": {"cell": {"a": 10.142, "c": 9.605}, "sites": [["Pu", "3a", 0, 0, 0], ["Am", "18f", 0.0465, 0.2558, 0.6526], ["O", "18f", 0.0326, 0.2237, 0.3999], ["O", "18f", 0.0412, 0.2059, 0.892]], "relaxed_in": "r²SCAN", "starting_structure": "a guess, made by putting other elements into another crystal's structure, with its cell estimated from like compounds, by learned potentials and a fit to DFT's volumes"}, "ground_state": {"method": "r²SCAN", "program": "dft", "energy_above_hull_meV_per_atom": 0}, "notes_on_the_results": {"notes": ["By their coarse meshes of k-points, the list's energies can be several meV off.", "This is the lowest state found from ten collinear starts. The list's distances and energies, per Pu or Am atom, are from rougher runs with fewer k-points, on the structure relaxed from parallel spins. With the two compared states relaxed and with the full k-points, the best other state, with Am opposed to Pu, lies 8.0 meV per Pu or Am atom higher. The list leaves out further states, from +42 up.", "It is a half-metal, with its gap in the minority spin. r²SCAN puts the filled 5f levels of plutonium and americium too high and the empty ones too low, which can close a gap, and then makes its magnetic order and spin polarisation unreliable. Such salts are usually insulators, so the real crystal may well have a gap.", "Spin–orbit coupling takes the ground state's density of states at the Fermi level from 0.55 to 0.73 per eV per atom. So large a change may come from a sharp peak, and is then unreliable."]}}